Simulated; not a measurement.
{"formula": "SrLaGaO4", "space_group": "I4mm", "property": "point defect", "of": {"defect": "N on O's site", "site": ["O", "4b", 0, 0.5, 0.147]}, "method": {"name": "HSE06 supercell at one k-point, with the atoms held where r²SCAN left them after a search in PBEsol, and corrected for its size", "program": "VASP 6.6.1, with our DFT code for the band gap and the permittivities, and pydefect 0.10.1 for the correction"}, "notes": ["The remaining notes are on the crystal's structure and ground state.", "The gap in r²SCAN is typically 20 to 30% too narrow, by our tests."], "caution": "Some of these results are doubtful; see the notes after them.", "values": {"host_band_gap_eV": 4.79, "stable_charges": [3, 2, 1, 0, -1], "further_charges_may_be_stable": true, "transition_levels": [{"charges": "+3/+2", "above_valence_band_eV": 1.42, "below_conduction_band_eV": 3.36}, {"charges": "+2/+1", "above_valence_band_eV": 1.51, "below_conduction_band_eV": 3.27}, {"charges": "+1/0", "above_valence_band_eV": 1.83, "below_conduction_band_eV": 2.95}, {"charges": "0/-1", "above_valence_band_eV": 1.93, "below_conduction_band_eV": 2.85}]}, "structure": {"cell": {"a": 3.849, "c": 12.575}, "sites": [["Sr", "2a", 0, 0, 0], ["La", "2a", 0, 0, 0.2836], ["Ga", "2a", 0, 0, 0.6353], ["O", "2a", 0, 0, 0.4739], ["O", "2a", 0, 0, 0.8068], ["O", "4b", 0, 0.5, 0.147]], "relaxed_in": "r²SCAN", "starting_structure": "a calculated one from the Materials Project"}, "ground_state": {"method": "r²SCAN", "program": "our DFT code", "energy_above_hull_meV_per_atom": 0, "magnetic_order": "none"}, "notes_on_the_results": {"notes": ["Charges from +3 to −1 were calculated, in a supercell of 63 atoms whose images lie 10.3 Å apart. There, at one mean-value k-point, away from Γ, VASP relaxed 22 defect structures with PBEsol, and then, with r²SCAN, the best at each charge that the defect held. A relaxation stops, often at its first step in the second functional, once it is predicted to gain under 4 meV more in the first or 8 meV in the second, and that gain is counted. One that runs out of steps may have up to 50 meV left. The size correction (after Kumagai and Oba) uses a static permittivity of 21 to 29 by axis. Of three sites it is on the one that is lowest at a charge of −1, by 0.13 and 0.14 eV in PBEsol. Its other charges were started only there, and on another site its levels may differ.", "VASP then ran HSE06 on five of the defect's structures and on the perfect cell, with the atoms held. Those are the states that were stable in r²SCAN or might become so, and the hybrid hasn't tested any other charge. The valence-band top is the perfect cell's highest level, moved by r²SCAN's step from its k-point to the true top, and the gap of 4.8 eV is HSE06's by our DFT code.", "As the Fermi level rises through the gap, the defect's charge goes from +3 to +2, then +1, then 0, then −1. (+3/+2) lies 1.42 eV above the valence-band top and 3.36 eV below the conduction-band bottom. (+2/+1) lies 1.51 eV above the valence-band top and 3.27 eV below the conduction-band bottom. (+1/0) lies 1.83 eV above the valence-band top and 2.95 eV below the conduction-band bottom. (0/−1) lies 1.93 eV above the valence-band top and 2.85 eV below the conduction-band bottom.", "Counting from the valence-band top, the study from r²SCAN's energies, in the same gap, has (+3/+2) at 1.23 eV; (+2/0) at 1.55 eV; (0/−1) at 2.04 eV.", "At a charge of −1, it has 2 Ga at 1.91 Å, 2 La at 2.44 Å and 2 Sr at 2.80 Å, where O had 2 Ga at 1.93 Å, 2 La at 2.58 Å and 2 Sr at 2.67 Å. At a charge of 0, with one unpaired electron and 72% of the atoms' spin on one N, it has 2 Ga at 1.94 Å, 2 La at 2.62 Å and 2 Sr at 2.74 Å, where O had 2 Ga at 1.93 Å, 2 La at 2.58 Å and 2 Sr at 2.67 Å. At a charge of +1, it has 1 O at 1.56 Å, 1 Ga at 1.91 Å and 2 La at 2.50 Å, where O had 2 Ga at 1.93 Å, 2 La at 2.58 Å and 2 Sr at 2.67 Å (of which 2 Sr are now 3.07 Å away and 1 Ga is now 2.19 Å away), and lies 0.6 Å off the site, and one O atom has moved 0.9 Å towards the defect's site. At a charge of +2, with one unpaired electron and 82% of the atoms' spin on one N and one O, it has 1 O at 1.36 Å, 1 Ga at 2.10 Å and 2 La at 2.50 to 2.56 Å, where O had 2 Ga at 1.93 Å, 2 La at 2.58 Å and 2 Sr at 2.67 Å (of which 2 Sr are now 4.31 to 4.37 Å away and 1 Ga is now 3.78 Å away), and lies 2.2 Å off the site. At a charge of +3, it has 2 O at 1.47 Å and 2 La at 2.39 Å, where O had 2 Ga at 1.93 Å, 2 La at 2.58 Å and 2 Sr at 2.67 Å (of which 2 Sr are now 3.56 Å away and 2 Ga are now 2.40 Å away), and lies 1.1 Å off the site, and 2 O atoms have moved 0.7 Å towards the defect's site.", "Much of the conduction-band bottom lies on La, whose 4f levels r²SCAN misplaces, so the defect's levels are less sure than usual.", "No charge more positive than +3 was calculated, though it may reach one, so a level may be missing. At a charge of +2 it has moved so far that it is really an interstitial beside a vacancy. Only the nearest neighbours are listed, so longer bonds may be left out.", "The charges +2 and 0 are stable by 0.05 eV at most, which is within this method's error, so they may not all be stable. HSE06 often makes so wide a gap too narrow, by a few tenths of an eV or, in the widest, by over 2 eV, so levels may lie further from one edge or both than is given, and one just inside the true gap may be missed."], "on_the_method": {"known_error": "Only two deep acceptors' levels were checked, which were 0.06 and 0.13 eV deeper than measured."}}, "run_times": {"this_property": ["Our DFT code, r²SCAN single point (7 atoms, 100 k-points): 5 s on 4 vCPUs (Intel Xeon).", "Our DFT code, HSE06 single point with band energies (7 atoms, 75 k-points, bands at 4 k-points): 23 s on 16 vCPUs (Intel Xeon).", "Our DFT code, r²SCAN single point with band energies (7 atoms, 243 k-points, bands at 4 k-points): 5 s on 4 vCPUs (Intel Xeon).", "Our DFT code, r²SCAN DFPT Γ-point phonons, permittivity and Born charges with their ground state (7 atoms, 100 k-points, further k-points of its own for the field's response): 29 s on 4 vCPUs (AMD EPYC).", "pydefect, finite-size charge corrections, 27 runs: 2 to 3 s each on 4 vCPUs, summing to 62 s.", "Its runs, timed or not, include those on the perfect crystal, and the semilocal search for the defect's structures."]}}